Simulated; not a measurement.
{"formula": "CaIr2O6", "space_group": "Pnma", "property": "orbital make-up of the electronic states", "method": {"name": "r²SCAN, with Löwdin's projections of the states", "program": "our DFT code", "known_error": "In our tests on 61 crystals, our DFT code and VASP agreed within 0.05 eV on a centre and 1 point on a share nine times in ten, but another choice of orbitals often changes a share by 10 to 60% of itself, and typically moves a centre by 0.1 eV, or by 0.3 for an early metal's d and 0.7 for a metal's p."}, "notes": ["Our DFT code projects the states on free atoms' orbitals, made orthogonal by Löwdin's method, and our own script averages over energy, so counts and shares are approximate.", "A shell's centre is the mean energy of the middle 80% of its filled states, over all its element's atoms, and its marks are the means around their 10% and 90% points. Its count includes its share of the bonds, so a formally empty shell has one too.", "What a shell has below the lowest energy that is counted, as in the 2s bands of N, O and F, is left out, so its count can be short.", "Energies are from the Fermi level, and states are counted down to −12 eV. A shell may have gaps between its marks, so its centre is a mean and needn't be a level. Weight in a distant band can pull a mark far out, and the centre too.", "Densities of states are of both spins, and are converged to about 5%, except beside narrow peaks and in dips. Those at the Fermi level are averaged over about 0.1 eV, so beside a steep edge they take in its tail.", "The rest of the states lies in shells that aren't named, such as most elements' outer s, or in no orbital, as between the atoms. Most metals' empty p shells aren't projected on, so their neighbours' counts and shares take in part of that weight.", "The empty d shell of Ca is projected on for the shares, and not for the counts.", "The d shell of Ca is wide enough to take in part of the neighbours' states, so its weight at the Fermi level can be too high.", "These states are calculated without spin–orbit coupling, which would split Ir 5d.", "The remaining notes are on the crystal's structure and ground state.", "Without a U, r²SCAN can turn an insulating oxide or halide with moments into a metal.", "The magnetic orders were compared without spin–orbit coupling, which is strong on Ir, and can change which is lowest.", "r²SCAN can give a metal moments that are too large, or that the real one lacks, and can choose the wrong order."], "caution": "The crystal's structure or ground state is in some doubt; see the notes after the results.", "structure": {"cell": {"a": 10.926, "b": 7.276, "c": 5.285}, "sites": [["Ca", "4c", 0.0454, 0.25, 0.0398], ["Ir", "8d", 0.1386, 0.5013, 0.5593], ["O", "4c", 0.1461, 0.25, 0.4345], ["O", "4c", 0.3738, 0.25, 0.1861], ["O", "8d", 0.0237, 0.5428, 0.2731], ["O", "8d", 0.2143, 0.0653, 0.8777]], "relaxed_in": "r²SCAN", "starting_structure": "a guess, made by putting other elements into another crystal's structure, and relaxing or resizing it with learned potentials"}, "values": {"filled_shells": {"Ir 5d": {"electrons_per_atom": 6.4, "centre_eV": -4.39, "lower_mark_eV": -7.8, "upper_mark_eV": -0.5}, "O 2p": {"electrons_per_atom": 4.9, "centre_eV": -4.3, "lower_mark_eV": -7.5, "upper_mark_eV": -1.4}}, "states_at_the_fermi_level_per_eV_per_atom": 0.28, "mean_states_per_eV_per_atom_in_ranges_from_the_fermi_level": {"−1.5 to 0 eV": 0.51, "−0.3 to 0 eV": 0.48, "0 to 0.3 eV": 0.47, "0 to 1.5 eV": 0.3}, "shares_at_the_fermi_level_percent": {"Ir 5d": 52, "O 2p": 44, "Ca 3d": 1, "the rest": 3}, "states_at_the_fermi_level_per_eV_per_atom_of_its_element": {"Ca 3d": 0.027, "Ir 5d": 0.64, "O 2p": 0.18}}, "ground_state": {"method": "r²SCAN", "program": "our DFT code", "energy_above_hull_meV_per_atom": 4, "magnetic_order": "antiferromagnetic"}, "notes_on_the_results": {"notes": ["Within 1.5 eV of the Fermi level the density of states, per eV and atom and averaged over about 0.1 eV, is highest (0.68) at −0.50 eV. It stays above half of that from −1.33 to −0.03 eV. Within 1.5 eV of the Fermi level it is lowest (0.000) at the upper end of that range.", "The remaining notes are on the crystal's structure and ground state.", "An estimate puts this formula's other structure higher. It rests on a stored DFT result in VASP's r²SCAN, shifted by a fit to the scale of our DFT code's r²SCAN. Only the shift depends on a structure that a learned potential relaxed.", "Spin–orbit coupling takes the ground state's density of states at the Fermi level from 0.28 to 0.50 per eV per atom.", "By the formula's charges, its Ir has four 5d electrons, and in an octahedron spin–orbit coupling usually leaves such an ion with no moment (J = 0). So the real crystal may well have no moments on Ir, and no order of them. In our tests K₂OsBr₆ and Ba₂YIrO₆ kept their moments even with the coupling, though both are really non-magnetic (Warzanowski et al., doi:10.1103/PhysRevB.108.125120, 2023; and Hammerath et al., arXiv:1707.06027, 2017).", "Spin–orbit coupling takes the ground state's largest spin moment from 0.58 to 0.34 μB."]}, "run_times": {"this_property": ["Our DFT code, r²SCAN single point with density of states, 2 runs (36 atoms, 140 k-points, 702-point k-mesh for the density of states, spin-polarised): 7.8 to 9.0 min each on 16 vCPUs (AMD EPYC).", "Of these, the runs added for the analysis of the shells (methods run: r²SCAN) used 2.4 vCPU-hours.", "Of these, the runs added for the analysis of the Fermi level (methods run: r²SCAN) used 2.1 vCPU-hours.", "A calculation may also rest on runs that weren't added for it."]}}